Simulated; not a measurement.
{"formula": "InSbSe", "space_group": "Pm", "property": "point defect", "of": {"defect": "Sb vacancy", "site": ["Sb", "1a", 0.2002, 0, 0.3854]}, "method": {"name": "DD-RSH-CAM supercell at one k-point, with the atoms held where r²SCAN+rVV10 left them after a search in PBEsol, and corrected for its size", "program": "VASP 6.6.1, with our DFT code for the band gap and the permittivities, and pydefect 0.10.1 for the correction", "known_error": "This sort of defect wasn't checked systematically, but donors' levels deeper than 0.1 eV were 0.4 eV from measured ones on average, and anion vacancies' 0.2 eV."}, "notes": ["Charges from +3 to −1 were calculated, in a supercell of 48 atoms whose images lie 11.8 Å apart. There, at one mean-value k-point, away from Γ, VASP relaxed 15 defect structures with PBEsol, and then, with r²SCAN+rVV10, the best at each charge that the defect held. A relaxation stops, often at its first step in the second functional, once it is predicted to gain under 4 meV more in the first or 8 meV in the second, and that gain is counted. One that runs out of steps may have up to 50 meV left. The size correction (after Kumagai and Oba) uses a static permittivity of 8.3 to 11.6 by axis. Of two sites it is on the one that is lowest at a charge of +1, by 0.00 eV in PBEsol. Its other charges were started only there, and on another site its levels may differ.", "Only the nearest neighbours are listed, so longer bonds may be left out.", "The remaining notes are on the crystal's structure and ground state.", "Without spin–orbit coupling, a narrow gap in r²SCAN+rVV10 of a compound of Sb, Te, Hg or Tl can be too wide as well as too narrow."], "caution": "Some of these results are doubtful; see the notes after them.", "values": {"host_band_gap_eV": 1.6, "stable_charges": [1, 0, -1], "transition_levels": [{"charges": "+1/0", "above_valence_band_eV": 0.16, "below_conduction_band_eV": 1.44}, {"charges": "0/-1", "above_valence_band_eV": 0.77, "below_conduction_band_eV": 0.83}]}, "structure": {"cell": {"a": 6.799, "b": 4.072, "c": 7.56, "beta": 106.9}, "sites": [["In", "1a", 0, 0, 0], ["In", "1b", 0.4662, 0.5, 0.0224], ["Sb", "1a", 0.2002, 0, 0.3854], ["Sb", "1b", 0.4986, 0.5, 0.401], ["Se", "1a", 0.5966, 0, 0.864], ["Se", "1b", 0.0806, 0.5, 0.8069]], "relaxed_in": "r²SCAN+rVV10", "starting_structure": "a calculated one from the Alexandria database"}, "ground_state": {"method": "r²SCAN+rVV10", "program": "our DFT code", "energy_above_hull_meV_per_atom": 29, "magnetic_order": "none"}, "notes_on_the_results": {"notes": ["VASP then ran DD-RSH-CAM on three of the defect's structures and on the perfect cell, with the atoms held. Those are the states that were stable in r²SCAN or might become so, and the hybrid hasn't tested any other charge. The valence-band top is the perfect cell's highest level, moved by r²SCAN's step from its k-point to the true top, and the gap of 1.6 eV is DD-RSH-CAM's by our DFT code. These values leave out spin–orbit coupling, which narrows the ground state's gap by 0.03 eV. DD-RSH-CAM's share of exact exchange falls from 100% at short range to 13% at long range, which is the inverse of the crystal's electronic permittivity, and is half way between at 0.4 Å.", "As the Fermi level rises through the gap, the defect's charge goes from +1 to 0, then −1. (+1/0) lies 0.16 eV above the valence-band top and 1.44 eV below the conduction-band bottom. (0/−1) lies 0.77 eV above the valence-band top and 0.83 eV below the conduction-band bottom.", "Counting from the valence-band top, the study from r²SCAN+rVV10's energies, in HSE06's gap of 1.4 eV, has (0/−1) at 0.63 eV. That puts (0/−1) 0.72 eV below HSE06's conduction-band bottom.", "At a charge of +1, one Sb atom nearby moves 1.9 Å, to lie between two empty sites, and then has 2 In at 2.87 Å and 2 Sb at 3.02 to 3.06 Å. At a charge of 0, with one unpaired electron and 74% of the atoms' spin on two Sb, one Sb atom nearby moves 1.8 Å, to lie between two empty sites, and then has 2 In at 2.88 Å and 2 Sb at 3.09 to 3.24 Å. At a charge of −1, one Sb atom nearby moves 1.6 Å, to lie between two empty sites, and then has 2 In at 2.88 Å and 2 Sb at 3.15 to 3.31 Å.", "At a charge of 0, DD-RSH-CAM leaves a force of 0.9 eV/Å, net of any in the perfect cell, on an atom, so that state might gain up to some tenths of an eV by relaxing."]}, "run_times": {"this_property": ["Our DFT code, r²SCAN DFPT permittivity and Born charges with their ground state (6 atoms, 120 k-points, further k-points of its own for the field's response): 9.0 min on 4 vCPUs (Intel Xeon Platinum 8259CL).", "Our DFT code, RPA@r²SCAN dielectric matrix at one q-point with its ground state (6 atoms, 2 k-points, 836 empty bands, 150 eV screening cutoff): 13 s on 16 vCPUs (AMD EPYC).", "Our DFT code, DD-RSH-CAM single point (6 atoms, 80 k-points): 1.8 min on 16 vCPUs (Intel Xeon).", "Our DFT code, DD-RSH-CAM's screened stand-in single point with band energies (6 atoms, 80 k-points, bands at 4 k-points): 3.0 min on 16 vCPUs (AMD EPYC).", "Our DFT code, r²SCAN single point, 2 runs (6 atoms): 9 s (50 k-points) and 12 s (200 k-points) on 4 vCPUs (AMD EPYC).", "Our DFT code, r²SCAN single point with band energies, 3 runs (6 atoms): from 7 s (96 k-points, bands at 4 k-points) to 22 s (50 k-points, bands at 103 k-points) on 4 vCPUs (AMD EPYC), summing to 37 s.", "Our DFT code, HSE06 single point with band energies (6 atoms, 80 k-points, bands at 5 k-points): 2.5 min on 16 vCPUs (Intel Xeon).", "Our DFT code, r²SCAN DFPT Γ-point phonons, permittivity and Born charges with their ground state (6 atoms, 120 k-points, further k-points of its own for the field's response): 2.1 min on 16 vCPUs (AMD EPYC).", "pydefect, finite-size charge corrections, 16 runs: 2 to 3 s each on 4 vCPUs, summing to 33 s.", "Its runs, timed or not, include those on the perfect crystal, and the semilocal search for the defect's structures."]}}